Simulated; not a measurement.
{"formula": "PdAg2", "space_group": "C2/m", "property": "electric field gradients and quadrupole couplings", "method": {"name": "r²SCAN", "program": "our DFT code", "known_error": "In our tests on 74 crystals, 83 quadrupole couplings of various elements lay typically 10% from the measured ones, and within 25% four times in five, though small ones can be far off."}, "notes": ["The gradients are for atoms at rest. Vzz is the tensor's principal value of largest size. A coupling is the size of eQVzz/h, for the isotope's tabulated quadrupole moment Q (Stone, IAEA, INDC(NDS)-0833, 2021). A site's number counts its element's sites in the structure's order.", "The gradient at Pd is what is left of large parts that cancel. In our repeats of gradients over 0.3 × 10²¹ V/m² that passed our other checks, our DFT code's and VASP's sizes differed by over a quarter at 3 of 36 sites of Pd and 12 of 55 of Pt."], "caution": "Some of these results are doubtful; see the notes after them.", "structure": {"cell": {"a": 12.428, "b": 2.844, "c": 5.71, "beta": 103.27}, "sites": [["Pd", "4i", 0.1686, 0, 0.0824], ["Ag", "4i", 0.1677, 0, 0.5874], ["Ag", "4i", 0.4984, 0, 0.7541]], "relaxed_in": "r²SCAN", "starting_structure": "a calculated one from the Alexandria database"}, "values": {"sites": {"Pd": {"Vzz_1e21_V_per_m2": 0.73, "asymmetry": 0.02, "Vzz_axis": "at 86° to its shortest bond (to Pd)", "isotope": "105Pd", "quadrupole_coupling_size_MHz": 11.6, "highest_NQR_line_MHz": 3.47}, "Ag1": {"Vzz_1e21_V_per_m2": -2.91, "asymmetry": 0.08}, "Ag2": {"Vzz_1e21_V_per_m2": -1.57, "asymmetry": 0.5}}}, "ground_state": {"method": "r²SCAN", "program": "our DFT code", "energy_above_hull_meV_per_atom": 7, "magnetic_order": "none"}, "notes_on_the_results": {"notes": ["At Pd, a coarser mesh of k-points changes the gradient by 9%.", "By Löwdin's projections, Pd's d orbitals hold 9.51 electrons, and dxy + dx²−y² − (dxz + dyz)/2 − dz² is −0.05, with z along the axis of Vzz. These counts move charge from anions to cations, so they compare only between sites with like neighbours, and to about 0.03 electron. A positive imbalance makes Vzz more positive, but uneven p orbitals, which aren't counted, often outweigh it.", "At Ag1 and Ag2, a coarser mesh of k-points may change the gradient by up to a quarter, or by 0.04 × 10²¹ V/m² where it is small."]}, "run_times": {"this_property": ["Our DFT code, r²SCAN single point with electric field gradients, 2 runs (6 atoms): 11 s (2,250 k-points) and 24 s (4,320 k-points) on 16 vCPUs (AMD EPYC).", "Our DFT code, r²SCAN single point (6 atoms, 972 k-points): 40 s on 4 vCPUs (AMD EPYC).", "Together these used 12 vCPU-minutes."]}}